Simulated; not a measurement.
{"formula": "Ca3AsN", "space_group": "Pm-3m", "property": "Seebeck coefficient against doping and temperature", "of": {"carriers": "holes"}, "method": {"name": "Boltzmann equation at a constant relaxation time, on HSE06's bands with spin–orbit coupling, as our own script fitted them to its levels and r²SCAN's", "program": "The DFT code and BoltzTraP2 26.3.1", "known_error": "In our only tests with gaps over 1 eV in r²SCAN, on three oxides and TiCoSb, whose gaps reach 2.2 eV, it fell short of all 14 measured coefficients, typically by a third."}, "notes": ["BoltzTraP2 interpolated the bands from 56 k-points that symmetry leaves distinct, and misses further points near the edges by about 1 meV.", "Each mass is that of one parabolic band with as many holes and the same conductivity or Seebeck coefficient.", "While one sign of carrier conducts, the coefficient depends on how the relaxation time changes with energy, and not on its length. The second set of values has scattering in proportion to the density of states, which in doped crystals missed measurements by more, nearly always falling short, and sometimes had the wrong sign.", "Doping only moves the Fermi level in the static crystal's bands, which is crude at 10²¹ per cm³. Phonon drag and polarons are left out, and whether the crystal can be so doped or so heated isn't calculated.", "The remaining notes are on the crystal's structure and ground state.", "A real form can lie above another if it is made at high pressure or temperature. DFT can also misrank two forms, as r²SCAN puts rutile above anatase, and hcp Co above bcc."], "values": {"net_doping_per_cm3": [1e+18, 1e+19, 1e+20, 1e+21], "seebeck_coefficient_microvolt_per_K": {"300 K": [401, 212, 78, 28], "600 K": [508, 314, 150, 56], "900 K": [581, 385, 206, 83]}, "seebeck_coefficient_with_scattering_by_density_of_states_microvolt_per_K": {"300 K": [342, 157, 30, 7], "600 K": [435, 240, 78, 16], "900 K": [495, 299, 123, 27]}, "conductivity_over_relaxation_time_1e18_per_ohm_m_s": {"300 K": [0.078, 0.76, 6.2, 44], "600 K": [0.067, 0.66, 5.9, 43], "900 K": [0.059, 0.59, 5.5, 42]}, "undoped_seebeck_coefficient_microvolt_per_K": {"900 K": -53}, "undoped_seebeck_coefficient_with_scattering_by_density_of_states_microvolt_per_K": {"900 K": 0}, "undoped_conductivity_over_relaxation_time_1e18_per_ohm_m_s": {"900 K": 0.00078}, "undoped_carriers_of_each_sign_per_cm3": {"900 K": 6200000000000000.0}, "fermi_level_below_the_valence_band_top_eV": {"300 K": [-0.06, 0.01, 0.13, 0.44], "600 K": [-0.17, -0.05, 0.11, 0.43], "900 K": [-0.32, -0.14, 0.07, 0.41]}, "conductivity_mass_in_electron_masses": {"300 K": [0.36, 0.37, 0.45, 0.63], "600 K": [0.42, 0.43, 0.48, 0.65], "900 K": [0.48, 0.48, 0.51, 0.67]}, "seebeck_mass_in_electron_masses": {"300 K": [0.49, 0.49, 0.58, 0.94], "600 K": [0.56, 0.57, 0.66, 0.95], "900 K": [0.66, 0.66, 0.73, 0.97]}, "highest_power_factor_over_relaxation_time_1e10_W_per_m_K2_s": {"300 K": 4.5, "600 K": 15, "900 K": 30}, "doping_at_that_power_factor_per_cm3": {"300 K": 3e+20, "600 K": 4e+20, "900 K": 5e+20}, "seebeck_coefficient_at_that_power_factor_microvolt_per_K": {"300 K": 52, "600 K": 89, "900 K": 110}, "with_a_coefficient_of_at_least_100_microvolt_per_K": {"highest_power_factor_over_relaxation_time_1e10_W_per_m_K2_s": {"300 K": 3.9, "600 K": 15}, "doping_at_that_power_factor_per_cm3": {"300 K": 3e+19, "600 K": 3e+20}, "seebeck_coefficient_at_that_power_factor_microvolt_per_K": {"300 K": 129, "600 K": 102}}, "gap_of_these_bands_eV": 1.44}, "structure": {"cell": {"a": 4.738}, "sites": [["Ca", "3c", 0, 0.5, 0.5], ["As", "1a", 0, 0, 0], ["N", "1b", 0.5, 0.5, 0.5]], "relaxed_in": "r²SCAN", "starting_structure": "a calculated one from the Materials Project"}, "ground_state": {"method": "r²SCAN", "program": "dft", "energy_above_hull_meV_per_atom": 6, "magnetic_order": "none"}, "notes_on_the_results": {"notes": ["The bands are r²SCAN's, corrected by a fit to HSE06's own levels at 41 k-points. Near the edges the fit misses a point that is left out of it by about 8 meV, on average.", "The bands have a gap of 1.44 eV, against a gap of 1.04 eV in r²SCAN with spin–orbit coupling.", "Within 0.3 eV of their top, the valence bands have maxima at Γ (one valley, shared by 2 bands) and at Γ (one valley, 0.17 eV lower).", "The undoped values hang on the gap, and the coefficient above all on the assumption that electrons and holes have the same relaxation time. At 900 K they hold only for a perfect crystal, since a real one's defects can outnumber so few carriers. At 300 and 600 K the gap is too wide for the sums to give them.", "The highest power factor is sought among the dopings of 10¹⁷ to 10²¹ per cm³ that give the coefficient the carriers' own sign, and leave the Fermi level within 0.5 eV of the gap. At 300 and 600 K its coefficient is under 100 μV/K in size, so the carriers' own conduction of heat would leave a poor thermoelectric.", "The remaining notes are on the crystal's structure and ground state.", "The crystal lies 6 meV per atom above another structure of this formula, a measured one (COD 1005009) in space group Pnma.", "At its size, the gap in r²SCAN is typically 20 to 40% too narrow, by our tests, and can be under half the real one."]}, "run_times": {"this_property": ["r²SCAN+SOC single point with band energies, 4 runs (5 atoms, 5×5×5 k-mesh): from 9 s (bands at 8 k-points) to 15 s (bands at 31 k-points) on 4 vCPUs (AMD EPYC), summing to 49 s.", "Gaussian-process model of a hybrid's correction to the bands, 3 runs: 1 to 2 s each on 4 vCPUs (AMD EPYC), summing to 5 s.", "HSE06+SOC single point with band energies, 2 runs (5 atoms, 54 k-points, light settings): 27 s (bands at 28 k-points) and 39 s (bands at 5 k-points) on 16 vCPUs.", "BoltzTraP2, band interpolation and Boltzmann transport (5 atoms, 9 bands, 56 irreducible k-points): 4 s on 4 vCPUs (AMD EPYC).", "BoltzTraP2, band interpolation and search for valleys (5 atoms, 9 bands, 56 irreducible k-points): 2 s on 4 vCPUs (AMD EPYC).", "Together these used 22 vCPU-minutes."]}}